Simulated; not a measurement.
{"formula": "Ag15ZnIn4", "space_group": "P4/mmm", "property": "relaxed structure and formation energy", "method": {"name": "r²SCAN", "program": "dft", "known_error": "On alloys and other crystals with few anions or none in our tests, it missed measured formation enthalpies by 0.05 eV per atom and volumes by 1.5% on average. Its competing phases and elements may have used any of our builds. Put on one zero, their energies agreed within 0.13 meV per atom in nine of ten, but about one magnetic run in fifty ended in another state."}, "notes": ["A learned potential took the relaxation's first steps, and DFT finished it. No distortion of lower symmetry was looked for, except any that an order of spins or orbitals brings, so the crystal may be unstable against one.", "The hull is built from a list of measured and predicted phases of these elements, in the same method. Most of those were relaxed by a learned potential and then loosely by DFT, which in a few left the potential's cell as it was.", "In our tests the cohesive energies of 22 transition metals missed by 0.4 eV per atom on average, and a compound carries its elements' errors in proportion.", "The states at the Fermi level are averaged over about 0.1 eV.", "A label such as Ag1 counts that element's sites, in the structure's order.", "The formation energy is relative to fcc Ag, hcp Zn and tetragonal In.", "Our list of phases has no other structure of this formula, so none was compared."], "structure": {"cell": {"a": 4.167, "c": 20.718}, "sites": [["Ag", "1a", 0, 0, 0], ["Ag", "2e", 0, 0.5, 0.5], ["Ag", "2g", 0, 0, 0.1942], ["Ag", "2g", 0, 0, 0.3981], ["Ag", "4i", 0, 0.5, 0.0926], ["Ag", "4i", 0, 0.5, 0.296], ["Zn", "1c", 0.5, 0.5, 0], ["In", "2h", 0.5, 0.5, 0.1942], ["In", "2h", 0.5, 0.5, 0.3978]], "relaxed_in": "r²SCAN", "before_relaxation": {"source": "a calculated one from the Alexandria database", "space_group": "P4/mmm", "cell": {"a": 4.293, "c": 20.08}, "sites": [["Ag", "1a", 0, 0, 0], ["Ag", "2e", 0, 0.5, 0.5], ["Ag", "2g", 0, 0, 0.1945], ["Ag", "2g", 0, 0, 0.3982], ["Ag", "4i", 0, 0.5, 0.0929], ["Ag", "4i", 0, 0.5, 0.2961], ["Zn", "1c", 0.5, 0.5, 0], ["In", "2h", 0.5, 0.5, 0.1942], ["In", "2h", 0.5, 0.5, 0.3982]]}}, "values": {"formation_energy_eV_per_atom": -0.035, "energy_above_hull_meV_per_atom": 15, "cohesive_energy_eV_per_atom": 2.74, "band_gap_eV": 0.0, "states_at_fermi_level_per_eV_per_atom": 0.28, "unenhanced_sommerfeld_coefficient_mJ_per_K2_per_mol_of_atoms": 0.65, "density_g_per_cm3": 9.89, "volume_Å3_per_atom": 17.99, "magnetic_order": "none", "dimensions_of_bonding": 3, "is_polar": false, "nearest_neighbours_Å": {"Ag–Ag": 2.83, "Ag–Zn": 2.83, "Ag–In": 2.95}, "neighbours": {"Ag1": "8 Ag at 2.83 Å and 4 Zn at 2.95 Å [cuboctahedron]", "Ag2, Ag3, Ag4 and Ag6": "8 Ag at 2.95 to 2.97 Å and 4 In at 2.95 to 2.97 Å [cuboctahedron]", "Ag5": "8 Ag (2 at 2.83, 4 at 2.95 and 2 at 2.96 Å), 2 Zn at 2.83 Å and 2 In at 2.96 Å [cuboctahedron]", "Zn": "12 Ag (8 at 2.83 and 4 at 2.95 Å) [cuboctahedron]", "In1 and In2": "12 Ag at 2.95 to 2.97 Å [cuboctahedron]"}, "lowest_mixture_of_other_formulas": [{"formula": "Ag3In", "space_group": "Pmmn", "share_of_atoms": 0.7, "formation_energy_eV_per_atom": -0.054, "structure_is_by_analogy": true}, {"formula": "Ag5In", "space_group": "C2/m", "share_of_atoms": 0.15, "formation_energy_eV_per_atom": -0.04, "structure_is_from": "Alexandria"}, {"formula": "Ag2Zn", "space_group": "P-62m", "share_of_atoms": 0.15, "formation_energy_eV_per_atom": -0.038, "structure_is_from": "Alexandria"}], "energy_above_that_mixture_meV_per_atom": 15}, "notes_on_the_results": {"notes": ["The relaxed crystal is itself among the listed phases, one from Alexandria.", "No lower state came from starting with parallel spins."]}, "run_times": {"relaxation_and_ground_state": ["The learned potential PET-MAD, first guess at the structure, which DFT may not use (20 atoms): 11 s on 4 vCPUs (AMD EPYC).", "r²SCAN single point, 2 runs (20 atoms): 21 s (98 k-points, light settings) and 27 s (32 k-points, spin-polarised) on 4 vCPUs (Intel Xeon).", "r²SCAN single point, 3 runs (20 atoms): from 8 s (98 k-points, spin-polarised, light settings) to 15 s (576 k-points) on 16 vCPUs, summing to 35 s.", "r²SCAN relaxation (20 atoms, 100 k-points, 5 steps): 13 s on 16 vCPUs (Intel Xeon).", "r²SCAN single point with band energies (20 atoms, 128 k-points, bands at 77 k-points): 30 s on 16 vCPUs (Intel Xeon).", "Together these used 25 vCPU-minutes."]}}